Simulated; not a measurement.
{"material": "amorphous SiO₂/largely crystalline HfO₂ with an oxide layer of 50% Bi and 50% Ca", "family": "dipole layers between amorphous silica and largely crystalline hafnia", "design": {"dopant": "Ca", "codopant": "Bi", "share": 50}, "added_cations_1e14_per_cm2": {"Bi": 3.63, "Ca": 3.63}, "method": "Learned potentials made this structure. NEP89 quenched the two films, and PET-MAD relaxed them, and then, with every mass set to 25 u, melted the middle of the stack at 5000 K, held it at 3200 K for 4.5 ps, cooled it to 1400 K in 9 ps and then to 100 K, and relaxed it. r²SCAN at 500 eV (PAW, Γ point, dipole correction) then relaxed it for up to 12 steps, towards 0.12 eV/Å. Atoms tagged 0 stayed where the potentials put them, and those tagged 2 moved as one body. The undoped stacks' and crystalline oxides' values were calculated beforehand in the DFT code, with the same PAW files. A threshold shift is the vacuum step of a blank, which is the same stack with a layer of HfO₂, less this stack's.", "check_against_measurements": "This method missed its check: for six elements, differences between mean shifts were 0.32 V off, where 0.25 was allowed and predicting no change gives 0.44. That supports a large change's direction, and not its size. The other quantities are unchecked. No measured shift was compared for Bi. No measured shift was compared for Ca.", "limits": "There is no silicon channel, gate metal or fixed charge, and the layer was put at the interface by hand. The potentials have no explicit long-range electrostatics. PET-MAD's energies favour large dipoles more than r²SCAN's do, so it probably exaggerates differences between layers. The slab's free faces can set its gap. The melt's height is fixed by an assumed volume for each oxide, which the added thickness mostly repeats.", "note": "This is one small glass. Its step scatters from glass to glass by 0.6 to 1.2 V, depending on the layer, so only the mean of many is a prediction. A state's shares are as the DFT code divides it among the atoms, and another division would give other shares.", "zero_of_the_shifts": "The blank only adds HfO₂ to HfO₂, which should shift nothing, yet its vacuum step lies 0.26 ± 0.05 V from that of the stack with no layer, for an unknown cause. So the zero of these shifts is unsure by about that much, and those from the blank were mostly more negative than the measured ones.", "threshold_shift_of_all_cells_V": {"mean": -0.897, "standard_error": 0.081, "cells": 127, "mean_from_the_stack_with_no_layer": -0.626}, "r2SCAN": {"vacuum_step_hafnia_less_silica_eV": -1.078, "slab_gap_eV": 3.665, "highest_filled_state_shares": {"O": 0.96, "Si": 0.0, "Hf": 0.04, "Ca": 0.0, "Bi": 0.0}, "lowest_empty_state_shares": {"O": 0.45, "Si": 0.01, "Hf": 0.13, "Ca": 0.03, "Bi": 0.39}, "threshold_shift_V": -0.747, "largest_force_left_eV_per_angstrom": 0.113, "dopants": {"Bi": {"effective_coordination_number": 3.59, "oxygen_bond_angstrom": 2.167, "share_of_its_oxygens_on_Si": 0.57, "share_of_its_oxygens_on_Hf": 0.5}, "Ca": {"effective_coordination_number": 4.67, "oxygen_bond_angstrom": 2.333, "share_of_its_oxygens_on_Si": 0.81, "share_of_its_oxygens_on_Hf": 0.25}}, "Si_O_Si_bridges": 41, "oxygens_on_one_Si": 15, "O_O_bonds": 0}, "structure_from_the_learned_potentials": {"cell_angstrom": [10.5, 10.5, 29.0], "elements": "O Si O O O O O O Si Si O O O Si O O O Si O O Si O O O Si Si O Si Si Si Si O O O O O O Si Si O Si O Si O O O O O Si Si O O O Si O O O Si O O Si O Si O O Si Si O O O O O Hf O O O Hf O O O O O O O O O Hf O Hf O O O O O O O Hf O O O O O Hf O Hf O O O Hf O Hf Hf Hf O O O Hf O Hf Hf O O O Hf Hf O Hf O Hf O O Hf O O O Hf O Hf Hf Hf O Hf O O O O Ca O Ca O Bi Ca O O O O Bi O Bi Ca Bi O", "tags": "110000110001111101010001101100011000100010010101110001001001010101101000212111222211222212122122111221111212222212121111211221222122111112122111111111111111111111", "positions_angstrom": [[9.128, 6.544, 11.774], [0.81, 1.109, 9.269], [7.84, 9.416, 5.633], [8.157, 5.403, 7.422], [1.144, 0.239, 5.88], [3.814, 4.537, 5.62], [4.115, 4.054, 12.196], [7.927, 8.834, 12.294], [5.002, 1.686, 6.155], [2.759, 5.348, 6.583], [5.724, 2.92, 5.409], [6.493, 1.085, 9.895], [4.134, 0.135, 9.107], [9.979, 2.452, 11.699], [1.068, 5.89, 10.955], [10.025, 8.725, 15.823], [7.448, 3.324, 8.931], [10.069, 5.38, 11.146], [1.737, 1.59, 8.002], [1.757, 0.088, 10.166], [8.158, 5.497, 5.795], [0.932, 2.723, 5.682], [3.029, 6.828, 6.001], [9.329, 4.943, 9.773], [9.241, 8.18, 11.695], [9.995, 9.21, 8.685], [9.7, 8.558, 10.127], [4.01, 2.438, 12.517], [6.322, 9.556, 6.199], [4.019, 7.942, 6.617], [8.679, 4.283, 8.473], [5.106, 5.59, 10.023], [10.115, 4.043, 12.123], [1.177, 5.092, 6.482], [6.14, 9.698, 7.817], [0.122, 8.522, 5.637], [5.723, 1.998, 15.89], [4.744, 5.787, 8.479], [5.435, 4.437, 5.864], [9.903, 0.354, 8.735], [3.104, 8.282, 14.265], [5.652, 0.36, 5.539], [0.051, 3.935, 6.26], [5.788, 5.98, 12.489], [9.838, 3.474, 7.654], [6.352, 3.571, 11.182], [8.956, 8.503, 7.673], [2.896, 2.288, 13.689], [3.377, 0.153, 10.538], [7.187, 2.506, 10.304], [4.578, 7.365, 8.054], [5.369, 8.294, 5.785], [9.338, 4.465, 5.306], [1.065, 8.475, 16.6], [8.583, 6.984, 5.395], [2.973, 9.179, 6.526], [0.363, 2.248, 10.333], [1.333, 9.26, 6.483], [5.412, 1.902, 7.7], [8.439, 2.117, 11.259], [9.041, 8.372, 6.051], [1.381, 10.087, 16.168], [1.845, 1.586, 6.382], [0.157, 8.57, 12.461], [5.596, 4.886, 7.426], [5.385, 4.84, 11.462], [5.601, 0.558, 8.637], [3.397, 1.702, 5.972], [3.896, 9.397, 11.374], [3.217, 5.222, 8.166], [0.969, 8.95, 8.04], [6.674, 5.241, 5.165], [6.509, 7.722, 23.408], [8.214, 9.325, 19.91], [10.465, 5.984, 23.782], [7.65, 3.554, 14.862], [8.101, 0.122, 18.315], [6.471, 0.858, 19.067], [2.407, 9.48, 23.829], [5.212, 9.471, 23.778], [2.726, 4.224, 22.005], [0.006, 4.235, 21.818], [1.769, 1.991, 16.248], [3.596, 0.689, 17.972], [2.408, 5.974, 23.823], [7.981, 0.725, 22.018], [6.507, 0.723, 23.405], [7.653, 9.476, 23.835], [2.282, 4.035, 19.827], [0.012, 0.726, 21.822], [10.094, 0.674, 18.307], [10.458, 2.487, 23.773], [2.731, 0.725, 22.014], [5.374, 1.784, 13.101], [5.262, 7.716, 21.82], [7.984, 7.729, 22.024], [3.324, 7.88, 19.235], [6.238, 5.782, 19.877], [1.754, 8.874, 18.184], [5.255, 4.221, 21.812], [2.401, 2.479, 23.824], [2.683, 9.815, 13.915], [4.652, 0.869, 19.625], [3.836, 9.582, 20.181], [6.82, 3.456, 16.715], [0.014, 7.741, 21.829], [2.782, 7.223, 13.04], [7.978, 4.231, 22.012], [3.846, 5.974, 22.295], [7.649, 2.476, 23.824], [9.096, 5.979, 22.308], [1.258, 4.228, 23.402], [1.963, 5.418, 16.861], [5.261, 0.718, 21.817], [0.144, 4.327, 17.138], [5.211, 5.967, 23.774], [7.171, 7.608, 19.797], [7.497, 9.722, 16.681], [4.904, 5.49, 18.33], [9.78, 5.901, 18.398], [5.206, 2.474, 23.771], [0.509, 6.936, 17.155], [5.354, 7.77, 18.807], [1.264, 7.729, 23.412], [1.258, 0.728, 23.407], [3.208, 4.258, 18.062], [3.847, 9.475, 22.3], [7.654, 5.972, 23.833], [9.091, 2.48, 22.299], [8.699, 5.995, 20.187], [10.463, 9.487, 23.793], [3.842, 2.475, 22.294], [3.753, 2.553, 20.237], [8.865, 2.728, 20.09], [8.256, 7.31, 17.999], [9.821, 2.76, 18.317], [5.727, 5.206, 16.515], [6.504, 4.224, 23.4], [1.611, 0.682, 17.842], [9.1, 9.48, 22.312], [2.732, 7.727, 22.017], [7.337, 4.148, 19.932], [0.925, 5.424, 19.381], [3.527, 5.983, 20.113], [5.899, 3.579, 18.648], [8.244, 2.001, 17.269], [1.002, 3.31, 14.416], [2.137, 7.768, 15.521], [5.698, 8.261, 12.347], [3.593, 1.635, 11.187], [7.094, 1.65, 14.275], [0.412, 10.166, 14.026], [8.336, 4.429, 18.138], [1.237, 2.489, 19.044], [3.394, 6.727, 17.558], [4.685, 8.029, 14.492], [3.495, 0.974, 15.345], [10.398, 1.66, 13.029], [1.872, 7.832, 11.26], [4.509, 5.652, 14.393], [8.098, 7.933, 15.955], [2.452, 4.879, 15.119]]}, "structure_after_r2SCAN": {"cell_angstrom": [10.5, 10.5, 29.0], "elements": "O Si O O O O O O Si Si O O O Si O O O Si O O Si O O O Si Si O Si Si Si Si O O O O O O Si Si O Si O Si O O O O O Si Si O O O Si O O O Si O O Si O Si O O Si Si O O O O O Hf O O O Hf O O O O O O O O O Hf O Hf O O O O O O O Hf O O O O O Hf O Hf O O O Hf O Hf Hf Hf O O O Hf O Hf Hf O O O Hf Hf O Hf O Hf O O Hf O O O Hf O Hf Hf Hf O Hf O O O O Ca O Ca O Bi Ca O O O O Bi O Bi Ca Bi O", "tags": "110000110001111101010001101100011000100010010101110001001001010101101000212111222211222212122122111221111212222212121111211221222122111112122111111111111111111111", "positions_angstrom": [[9.11, 6.56, 11.78], [0.799, 1.121, 9.26], [7.84, 9.416, 5.633], [8.157, 5.403, 7.422], [1.144, 0.239, 5.88], [3.814, 4.537, 5.62], [4.148, 4.085, 12.144], [7.945, 8.866, 12.335], [5.002, 1.686, 6.155], [2.759, 5.348, 6.583], [5.724, 2.92, 5.409], [6.453, 1.103, 9.903], [4.111, 0.134, 9.067], [9.957, 2.484, 11.653], [1.043, 5.915, 10.911], [9.83, 8.961, 15.692], [7.448, 3.324, 8.931], [10.05, 5.412, 11.126], [1.737, 1.59, 8.002], [1.734, 0.095, 10.156], [8.158, 5.497, 5.795], [0.932, 2.723, 5.682], [3.029, 6.828, 6.001], [9.309, 4.976, 9.758], [9.231, 8.192, 11.692], [9.995, 9.21, 8.685], [9.67, 8.557, 10.117], [3.986, 2.467, 12.443], [6.322, 9.556, 6.199], [4.019, 7.942, 6.617], [8.679, 4.283, 8.473], [5.127, 5.588, 10.004], [10.086, 4.071, 12.084], [1.177, 5.092, 6.482], [6.14, 9.698, 7.817], [0.122, 8.522, 5.637], [5.552, 2.158, 15.765], [4.744, 5.787, 8.479], [5.435, 4.437, 5.864], [9.903, 0.354, 8.735], [3.002, 8.382, 14.165], [5.652, 0.36, 5.539], [0.051, 3.935, 6.26], [5.775, 6.068, 12.445], [9.838, 3.474, 7.654], [6.416, 3.622, 11.207], [8.956, 8.503, 7.673], [2.86, 2.376, 13.599], [3.359, 0.183, 10.502], [7.172, 2.516, 10.303], [4.578, 7.365, 8.054], [5.369, 8.294, 5.785], [9.338, 4.465, 5.306], [0.88, 8.667, 16.449], [8.583, 6.984, 5.395], [2.973, 9.179, 6.526], [0.356, 2.282, 10.299], [1.333, 9.26, 6.483], [5.412, 1.902, 7.7], [8.436, 2.097, 11.219], [9.041, 8.372, 6.051], [1.264, 10.248, 16.003], [1.845, 1.586, 6.382], [0.166, 8.578, 12.405], [5.596, 4.886, 7.426], [5.425, 4.881, 11.452], [5.587, 0.559, 8.631], [3.397, 1.702, 5.972], [3.888, 9.432, 11.334], [3.217, 5.222, 8.166], [0.969, 8.95, 8.04], [6.674, 5.241, 5.165], [6.382, 7.933, 23.169], [8.037, 9.524, 19.626], [10.338, 6.194, 23.542], [7.442, 3.69, 14.64], [7.931, 0.338, 18.05], [6.33, 1.1, 18.833], [2.28, 9.69, 23.59], [5.085, 9.682, 23.539], [2.599, 4.435, 21.766], [-0.121, 4.446, 21.579], [1.688, 2.127, 16.104], [3.457, 0.819, 17.773], [2.281, 6.185, 23.584], [7.854, 0.936, 21.778], [6.38, 0.933, 23.166], [7.526, 9.687, 23.596], [2.122, 4.236, 19.6], [-0.115, 0.937, 21.582], [9.923, 0.871, 18.059], [10.331, 2.698, 23.533], [2.604, 0.935, 21.774], [5.325, 1.735, 12.99], [5.135, 7.927, 21.581], [7.857, 7.94, 21.785], [3.154, 8.084, 19.052], [6.088, 5.981, 19.65], [1.553, 9.059, 18.038], [5.128, 4.432, 21.573], [2.274, 2.689, 23.584], [2.589, 9.896, 13.768], [4.514, 1.079, 19.402], [3.717, 9.784, 19.965], [6.646, 3.665, 16.507], [-0.113, 7.951, 21.59], [2.747, 7.269, 12.968], [7.851, 4.441, 21.773], [3.719, 6.184, 22.056], [7.522, 2.687, 23.584], [8.969, 6.19, 22.069], [1.131, 4.439, 23.162], [1.78, 5.656, 16.653], [5.134, 0.929, 21.578], [-0.025, 4.526, 16.874], [5.084, 6.178, 23.534], [6.99, 7.81, 19.589], [7.264, 9.945, 16.426], [4.74, 5.723, 18.109], [9.574, 6.085, 18.164], [5.08, 2.685, 23.532], [0.295, 7.149, 16.974], [5.179, 7.959, 18.592], [1.137, 7.94, 23.172], [1.131, 0.939, 23.167], [3.031, 4.492, 17.843], [3.72, 9.686, 22.061], [7.527, 6.183, 23.594], [8.964, 2.69, 22.059], [8.543, 6.207, 19.957], [10.336, 9.698, 23.553], [3.715, 2.686, 22.055], [3.596, 2.756, 19.998], [8.71, 2.93, 19.85], [8.019, 7.47, 17.75], [9.666, 2.961, 18.078], [5.58, 5.416, 16.301], [6.377, 4.434, 23.161], [1.451, 0.862, 17.685], [8.973, 9.69, 22.073], [2.605, 7.938, 21.778], [7.16, 4.34, 19.715], [0.728, 5.572, 19.128], [3.369, 6.174, 19.898], [5.724, 3.792, 18.428], [8.104, 2.192, 16.992], [0.952, 3.405, 14.312], [1.94, 7.905, 15.37], [5.683, 8.361, 12.335], [3.553, 1.687, 11.098], [7.008, 1.708, 14.235], [0.32, 10.235, 13.9], [8.158, 4.6, 17.907], [1.073, 2.68, 18.824], [3.216, 6.953, 17.379], [4.579, 8.142, 14.445], [3.413, 1.036, 15.254], [10.365, 1.715, 12.989], [1.854, 7.851, 11.187], [4.378, 5.748, 14.243], [7.895, 8.143, 15.724], [2.33, 5.036, 14.962]]}, "run_times": ["melt and quench of 2 cells with the learned potential PET-MAD, 64 runs (162 atoms): 3,067 to 6,773 s each on 4 vCPUs (AMD EPYC, Intel Xeon).", "r²SCAN relaxation, 128 runs (162 atoms): 112 to 903 s each on 16 vCPUs (AMD EPYC, Intel Xeon).", "HSE06 single point, 4 runs (162 atoms): 463 to 796 s each on 16 vCPUs (AMD EPYC)."]}